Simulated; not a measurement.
{"material": "amorphous Lu₀.₆Y₀.₄O₁.₅ on GaN", "family": "amorphous insulators on GaN and silicon carbide", "design": {"channel": "GaN", "host": "Lu", "guest": "Y", "share": 0.4, "nitrogen": 0}, "what": "one periodic stack of amorphous Lu₀.₆Y₀.₄O₁.₅ and GaN(0001), with two interfaces", "formula": "Ga120Lu24Y16H18N120O69", "method": "Quenched from the melt with the learned potential PET-MAD, and partly relaxed in r²SCAN with the channel's inner planes held. The barriers use this stack's line-up, HSE06 edges for the channel, and dielectric-dependent PBE0 edges for the vibrating glass. The channel is two mirrored halves, whose backs are capped with hydrogen and face each other across a gap.", "check_against_measurements": {"summary": "Barriers for holes were compared with 18 photoemission values from three groups, mostly of simple oxides on GaN. A change of insulator within one group's values was 0.63 eV off, against 1.03 eV for predicting no change, but among the metal oxides alone it was hardly better than predicting no change. Barriers for electrons failed the same check (1.6 eV off, no better than no change), and oxynitrides, the interface's own dipole and the other properties are unchecked.", "properties": {"barrier for holes": {"bar": "missed, with an error in a change of 0.63 eV, where 0.5 was allowed and predicting no change gives 1.03", "least_change_taken_as_resolved": "0.65 eV"}}, "failed": {"barrier for electrons": "an error in a change of 1.63 eV, against a bar of 0.50 and 1.60 for predicting no change"}}, "known_limit": "Against 12 measured cases on GaN and SiC, ten of this method's conduction edges were within about 0.8 eV, as often high as low. MgO's was about 3 eV too low, and that of an oxide of Al and Ti 1.5 eV too high. So a change in the barrier for electrons between insulators was no better than predicting none.", "caveats": ["By our own rule, a cell is partly crystallised if its cations' strongest Bragg peak is over half a perfect crystal's. Glassy ones have 0.15 to 0.4 of it, and some lie between.", "The hybrid's gaps of these glasses can miss those of real films by about 2 eV either way. Silica's is 9.9 eV against a measured 8.9 (Afanas'ev and Stesmans, 2000), and MgO's barriers on GaN are 2.3 eV for holes and 0.1 for electrons, against a measured 1.2 and 2.8 (Supardan and colleagues, 2019)."], "caution": "Some of these results are doubtful; see the notes after them.", "quench_ps": 13.8, "partly_crystallised": false, "strongest_bragg_peak_of_the_cations": 0.277, "barriers_ev": {"electrons": 1.594, "holes": 0.935}, "r2scan_gap_at_one_k_point_ev": 2.137, "largest_force_left_ev_angstrom": 0.28, "structure_from_learned_potential": {"lattice_angstrom": [[9.567, 5.524, 0.0], [-9.567, 5.524, 0.0], [0.0, 0.0, 45.339]], "sites_fractional": [["Ga", 0.0027, 0.5011, 0.6183], ["Ga", 0.1714, 0.8365, 0.6181], ["Ga", 0.0064, 0.0015, 0.6201], ["Ga", 0.1729, 0.3317, 0.6173], ["Ga", 0.3379, 0.6696, 0.6173], ["Ga", 0.3385, 0.1691, 0.6194], ["Ga", 0.5033, 0.5042, 0.6199], ["Ga", 0.6721, 0.8364, 0.6197], ["Ga", 0.5064, 0.0043, 0.6199], ["Ga", 0.6709, 0.337, 0.6179], ["Ga", 0.834, 0.6697, 0.6175], ["Ga", 0.8392, 0.1682, 0.6185], ["N", 0.1696, 0.6685, 0.6044], ["N", 0.3395, 0.0031, 0.6052], ["N", 0.1717, 0.1653, 0.6043], ["N", 0.3375, 0.5021, 0.6043], ["N", 0.5059, 0.8379, 0.6052], ["N", 0.5025, 0.3364, 0.605], ["N", 0.6678, 0.6696, 0.6044], ["N", 0.8388, 0.0007, 0.6051], ["N", 0.6712, 0.1689, 0.6048], ["N", 0.8375, 0.5031, 0.6044], ["N", 0.0038, 0.8355, 0.6045], ["N", 0.0056, 0.3357, 0.6049], ["Ga", 0.1669, 0.6669, 0.5614], ["Ga", 0.3345, 0.0007, 0.5618], ["Ga", 0.1671, 0.1658, 0.5615], ["Ga", 0.3343, 0.5002, 0.5614], ["Ga", 0.5014, 0.8345, 0.5618], ["Ga", 0.4999, 0.3338, 0.5618], ["Ga", 0.6663, 0.667, 0.5615], ["Ga", 0.8342, 0.9997, 0.5619], ["Ga", 0.667, 0.1666, 0.5617], ["Ga", 0.8339, 0.5004, 0.5613], ["Ga", 0.0005, 0.8341, 0.5616], ["Ga", 0.0006, 0.3336, 0.5615], ["N", 0.0, 0.5, 0.5474], ["N", 0.1667, 0.8333, 0.5474], ["N", 0.0, 0.0, 0.5474], ["N", 0.1667, 0.3333, 0.5474], ["N", 0.3333, 0.6667, 0.5474], ["N", 0.3333, 0.1667, 0.5474], ["N", 0.5, 0.5, 0.5474], ["N", 0.6667, 0.8333, 0.5474], ["N", 0.5, 0.0, 0.5474], ["N", 0.6667, 0.3333, 0.5474], ["N", 0.8333, 0.6667, 0.5474], ["N", 0.8333, 0.1667, 0.5474], ["Ga", 0.0, 0.5, 0.5043], ["Ga", 0.1667, 0.8333, 0.5043], ["Ga", 0.0, 0.0, 0.5043], ["Ga", 0.1667, 0.3333, 0.5043], ["Ga", 0.3333, 0.6667, 0.5043], ["Ga", 0.3333, 0.1667, 0.5043], ["Ga", 0.5, 0.5, 0.5043], ["Ga", 0.6667, 0.8333, 0.5043], ["Ga", 0.5, 0.0, 0.5043], ["Ga", 0.6667, 0.3333, 0.5043], ["Ga", 0.8333, 0.6667, 0.5043], ["Ga", 0.8333, 0.1667, 0.5043], ["N", 0.1667, 0.6667, 0.4902], ["N", 0.3333, 1.0, 0.4902], ["N", 0.1667, 0.1667, 0.4902], ["N", 0.3333, 0.5, 0.4902], ["N", 0.5, 0.8333, 0.4902], ["N", 0.5, 0.3333, 0.4902], ["N", 0.6667, 0.6667, 0.4902], ["N", 0.8333, 1.0, 0.4902], ["N", 0.6667, 0.1667, 0.4902], ["N", 0.8333, 0.5, 0.4902], ["N", 0.0, 0.8333, 0.4902], ["N", 1.0, 0.3333, 0.4902], ["Ga", 0.1667, 0.6667, 0.447], ["Ga", 0.3333, 1.0, 0.447], ["Ga", 0.1667, 0.1667, 0.447], ["Ga", 0.3333, 0.5, 0.447], ["Ga", 0.5, 0.8333, 0.447], ["Ga", 0.5, 0.3333, 0.447], ["Ga", 0.6667, 0.6667, 0.447], ["Ga", 0.8333, 1.0, 0.447], ["Ga", 0.6667, 0.1667, 0.447], ["Ga", 0.8333, 0.5, 0.447], ["Ga", 0.0, 0.8333, 0.447], ["Ga", 1.0, 0.3333, 0.447], ["N", 0.0, 0.5, 0.4329], ["N", 0.1667, 0.8333, 0.4329], ["N", 0.0, 0.0, 0.4329], ["N", 0.1667, 0.3333, 0.4329], ["N", 0.3333, 0.6667, 0.4329], ["N", 0.3333, 0.1667, 0.4329], ["N", 0.5, 0.5, 0.4329], ["N", 0.6667, 0.8333, 0.4329], ["N", 0.5, 0.0, 0.4329], ["N", 0.6667, 0.3333, 0.4329], ["N", 0.8333, 0.6667, 0.4329], ["N", 0.8333, 0.1667, 0.4329], ["Ga", 0.0, 0.5, 0.3897], ["Ga", 0.1667, 0.8333, 0.3897], ["Ga", 0.0, 0.0, 0.3897], ["Ga", 0.1667, 0.3333, 0.3897], ["Ga", 0.3333, 0.6667, 0.3897], ["Ga", 0.3333, 0.1667, 0.3897], ["Ga", 0.5, 0.5, 0.3897], ["Ga", 0.6667, 0.8333, 0.3897], ["Ga", 0.5, 0.0, 0.3897], ["Ga", 0.6667, 0.3333, 0.3897], ["Ga", 0.8333, 0.6667, 0.3897], ["Ga", 0.8333, 0.1667, 0.3897], ["N", 0.1667, 0.6667, 0.3756], ["N", 0.3333, 1.0, 0.3756], ["N", 0.1667, 0.1667, 0.3756], ["N", 0.3333, 0.5, 0.3756], ["N", 0.5, 0.8333, 0.3756], ["N", 0.5, 0.3333, 0.3756], ["N", 0.6667, 0.6667, 0.3756], ["N", 0.8333, 1.0, 0.3756], ["N", 0.6667, 0.1667, 0.3756], ["N", 0.8333, 0.5, 0.3756], ["N", 0.0, 0.8333, 0.3756], ["N", 1.0, 0.3333, 0.3756], ["H", 0.3333, 1.0, 0.3531], ["H", 0.1667, 0.1667, 0.3531], ["H", 0.3333, 0.5, 0.3531], ["H", 0.5, 0.8333, 0.3531], ["H", 0.6667, 0.6667, 0.3531], ["H", 0.6667, 0.1667, 0.3531], ["H", 0.8333, 0.5, 0.3531], ["H", 0.0, 0.8333, 0.3531], ["H", 1.0, 0.3333, 0.3531], ["Ga", 0.0018, 0.4986, 0.9979], ["Ga", 0.164, 0.8329, 0.009], ["Ga", 0.9976, 0.0087, 0.9971], ["Ga", 0.1665, 0.3329, 0.0005], ["Ga", 0.3375, 0.6666, 0.0002], ["Ga", 0.3243, 0.1581, 0.9996], ["Ga", 0.4969, 0.4987, 0.0078], ["Ga", 0.6687, 0.8365, 1.0], ["Ga", 0.4953, 0.9955, 0.9992], ["Ga", 0.6622, 0.3312, 0.9997], ["Ga", 0.8338, 0.6676, 0.0005], ["Ga", 0.8252, 0.1651, 0.9979], ["N", 0.1673, 0.6653, 0.0139], ["N", 0.3329, 0.9983, 0.0157], ["N", 0.1637, 0.1657, 0.0145], ["N", 0.3313, 0.5, 0.016], ["N", 0.5007, 0.8335, 0.0144], ["N", 0.4929, 0.3282, 0.0139], ["N", 0.6659, 0.6661, 0.0145], ["N", 0.8323, 0.003, 0.0142], ["N", 0.6584, 0.1642, 0.0141], ["N", 0.834, 0.499, 0.0132], ["N", 0.9984, 0.8389, 0.014], ["N", 0.9972, 0.3319, 0.013], ["Ga", 0.1665, 0.664, 0.058], ["Ga", 0.3359, 0.0019, 0.0586], ["Ga", 0.1657, 0.1661, 0.0571], ["Ga", 0.3315, 0.4996, 0.0587], ["Ga", 0.5006, 0.8341, 0.0572], ["Ga", 0.4993, 0.3309, 0.0579], ["Ga", 0.6679, 0.6685, 0.0582], ["Ga", 0.8339, 0.0014, 0.0568], ["Ga", 0.6663, 0.166, 0.0569], ["Ga", 0.8339, 0.4994, 0.0567], ["Ga", 0.998, 0.8351, 0.058], ["Ga", 0.9988, 0.3323, 0.0564], ["N", 0.0, 0.5, 0.0714], ["N", 0.1667, 0.8333, 0.0714], ["N", 0.0, 0.0, 0.0714], ["N", 0.1667, 0.3333, 0.0714], ["N", 0.3333, 0.6667, 0.0714], ["N", 0.3333, 0.1667, 0.0714], ["N", 0.5, 0.5, 0.0714], ["N", 0.6667, 0.8333, 0.0714], ["N", 0.5, 0.0, 0.0714], ["N", 0.6667, 0.3333, 0.0714], ["N", 0.8333, 0.6667, 0.0714], ["N", 0.8333, 0.1667, 0.0714], ["Ga", 0.0, 0.5, 0.1146], ["Ga", 0.1667, 0.8333, 0.1146], ["Ga", 0.0, 0.0, 0.1146], ["Ga", 0.1667, 0.3333, 0.1146], ["Ga", 0.3333, 0.6667, 0.1146], ["Ga", 0.3333, 0.1667, 0.1146], ["Ga", 0.5, 0.5, 0.1146], ["Ga", 0.6667, 0.8333, 0.1146], ["Ga", 0.5, 0.0, 0.1146], ["Ga", 0.6667, 0.3333, 0.1146], ["Ga", 0.8333, 0.6667, 0.1146], ["Ga", 0.8333, 0.1667, 0.1146], ["N", 0.1667, 0.6667, 0.1287], ["N", 0.3333, 1.0, 0.1287], ["N", 0.1667, 0.1667, 0.1287], ["N", 0.3333, 0.5, 0.1287], ["N", 0.5, 0.8333, 0.1287], ["N", 0.5, 0.3333, 0.1287], ["N", 0.6667, 0.6667, 0.1287], ["N", 0.8333, 1.0, 0.1287], ["N", 0.6667, 0.1667, 0.1287], ["N", 0.8333, 0.5, 0.1287], ["N", 0.0, 0.8333, 0.1287], ["N", 1.0, 0.3333, 0.1287], ["Ga", 0.1667, 0.6667, 0.1719], ["Ga", 0.3333, 1.0, 0.1719], ["Ga", 0.1667, 0.1667, 0.1719], ["Ga", 0.3333, 0.5, 0.1719], ["Ga", 0.5, 0.8333, 0.1719], ["Ga", 0.5, 0.3333, 0.1719], ["Ga", 0.6667, 0.6667, 0.1719], ["Ga", 0.8333, 1.0, 0.1719], ["Ga", 0.6667, 0.1667, 0.1719], ["Ga", 0.8333, 0.5, 0.1719], ["Ga", 0.0, 0.8333, 0.1719], ["Ga", 1.0, 0.3333, 0.1719], ["N", 0.0, 0.5, 0.186], ["N", 0.1667, 0.8333, 0.186], ["N", 0.0, 0.0, 0.186], ["N", 0.1667, 0.3333, 0.186], ["N", 0.3333, 0.6667, 0.186], ["N", 0.3333, 0.1667, 0.186], ["N", 0.5, 0.5, 0.186], ["N", 0.6667, 0.8333, 0.186], ["N", 0.5, 0.0, 0.186], ["N", 0.6667, 0.3333, 0.186], ["N", 0.8333, 0.6667, 0.186], ["N", 0.8333, 0.1667, 0.186], ["Ga", 0.0, 0.5, 0.2291], ["Ga", 0.1667, 0.8333, 0.2291], ["Ga", 0.0, 0.0, 0.2291], ["Ga", 0.1667, 0.3333, 0.2291], ["Ga", 0.3333, 0.6667, 0.2291], ["Ga", 0.3333, 0.1667, 0.2291], ["Ga", 0.5, 0.5, 0.2291], ["Ga", 0.6667, 0.8333, 0.2291], ["Ga", 0.5, 0.0, 0.2291], ["Ga", 0.6667, 0.3333, 0.2291], ["Ga", 0.8333, 0.6667, 0.2291], ["Ga", 0.8333, 0.1667, 0.2291], ["N", 0.1667, 0.6667, 0.2433], ["N", 0.3333, 1.0, 0.2433], ["N", 0.1667, 0.1667, 0.2433], ["N", 0.3333, 0.5, 0.2433], ["N", 0.5, 0.8333, 0.2433], ["N", 0.5, 0.3333, 0.2433], ["N", 0.6667, 0.6667, 0.2433], ["N", 0.8333, 1.0, 0.2433], ["N", 0.6667, 0.1667, 0.2433], ["N", 0.8333, 0.5, 0.2433], ["N", 0.0, 0.8333, 0.2433], ["N", 1.0, 0.3333, 0.2433], ["H", 0.3333, 1.0, 0.2658], ["H", 0.1667, 0.1667, 0.2658], ["H", 0.3333, 0.5, 0.2658], ["H", 0.5, 0.8333, 0.2658], ["H", 0.6667, 0.6667, 0.2658], ["H", 0.6667, 0.1667, 0.2658], ["H", 0.8333, 0.5, 0.2658], ["H", 0.0, 0.8333, 0.2658], ["H", 1.0, 0.3333, 0.2658], ["Lu", 0.6296, 0.84, 0.7503], ["Y", 0.7081, 0.2038, 0.6859], ["O", 0.4176, 0.9258, 0.8506], ["Y", 0.8287, 0.5014, 0.9366], ["O", 0.3842, 0.1296, 0.8112], ["Lu", 0.5223, 0.353, 0.6846], ["O", 0.1901, 0.1294, 0.8606], ["O", 0.9859, 0.0275, 0.957], ["O", 0.5933, 0.7283, 0.9026], ["Lu", 0.1822, 0.175, 0.688], ["O", 0.6385, 0.3088, 0.7683], ["O", 0.2546, 0.7041, 0.8111], ["Y", 0.192, 0.5099, 0.9306], ["O", 0.6475, 0.3417, 0.9597], ["O", 0.8383, 0.8929, 0.8375], ["O", 0.5148, 0.1686, 0.714], ["O", 0.2193, 0.4114, 0.7815], ["O", 0.0122, 0.5114, 0.6601], ["O", 0.0579, 0.8875, 0.9137], ["O", 0.8311, 0.8425, 0.7176], ["O", 0.0028, 0.5128, 0.7756], ["Y", 0.0321, 0.3313, 0.7469], ["O", 0.6731, 0.3384, 0.6584], ["O", 0.4236, 0.3495, 0.7772], ["Lu", 0.3929, 0.4931, 0.7478], ["O", 0.7491, 0.2962, 0.8262], ["Y", 0.9987, 0.8815, 0.7511], ["O", 0.3748, 0.0711, 0.9072], ["O", 0.4571, 0.9667, 0.9589], ["O", 0.0067, 0.6813, 0.725], ["Lu", 0.8155, 0.4997, 0.7474], ["Y", 0.58, 0.1592, 0.9292], ["Lu", 0.3866, 0.1861, 0.7472], ["O", 0.5234, 0.6554, 0.7796], ["Lu", 0.2289, 0.7251, 0.8632], ["O", 0.2008, 0.3496, 0.9613], ["Y", 0.7826, 0.4302, 0.8655], ["O", 0.5195, 0.5133, 0.6604], ["O", 0.5379, 0.9534, 0.7749], ["Lu", 0.2497, 0.2454, 0.8064], ["O", 0.0284, 0.1921, 0.7135], ["Lu", 0.5791, 0.3356, 0.8121], ["O", 0.52, 0.6831, 0.717], ["Lu", 0.7127, 0.709, 0.8083], ["O", 0.7581, 0.5707, 0.8984], ["O", 0.0492, 0.2529, 0.8304], ["Lu", 0.0397, 0.6938, 0.808], ["O", 0.8478, 0.6823, 0.9608], ["Lu", 0.6839, 0.6724, 0.689], ["O", 0.3546, 0.6525, 0.9608], ["Lu", 0.3748, 0.9278, 0.8041], ["O", 0.3406, 0.6681, 0.6581], ["Lu", 0.8424, 0.8364, 0.9325], ["O", 0.6311, 0.0097, 0.9062], ["O", 0.6775, 0.0107, 0.7165], ["O", 0.8393, 0.327, 0.7257], ["O", 0.8707, 0.6797, 0.7805], ["Lu", 0.2424, 0.9075, 0.9332], ["Lu", 0.1949, 0.335, 0.8685], ["Y", 0.8578, 0.0139, 0.6881], ["Lu", 0.681, 0.1527, 0.7549], ["O", 0.2124, 0.5182, 0.7267], ["O", 0.1712, 0.8385, 0.6591], ["Lu", 0.5109, 0.8182, 0.9339], ["Y", 0.6628, 0.8863, 0.8694], ["O", 0.6748, 0.8393, 0.6614], ["Y", 0.1798, 0.4895, 0.6792], ["O", 0.2598, 0.551, 0.864], ["O", 0.3507, 0.3828, 0.9035], ["O", 0.3603, 0.3234, 0.7177], ["Y", 0.1926, 0.6991, 0.7464], ["O", 0.0211, 0.0161, 0.6607], ["O", 0.785, 0.1655, 0.9593], ["O", 0.7924, 0.3163, 0.9065], ["O", 0.834, 0.6789, 0.6581], ["O", 0.3377, 0.8293, 0.7131], ["O", 0.6784, 0.5059, 0.7147], ["O", 0.0707, 0.2942, 0.908], ["Y", 0.5424, 0.5218, 0.876], ["O", 0.6999, 0.539, 0.8331], ["Y", 0.3629, 0.5834, 0.8175], ["O", 0.3477, 0.1693, 0.6611], ["Lu", 0.9961, 0.6767, 0.6787], ["O", 0.5608, 0.6982, 0.8416], ["O", 0.2057, 0.0297, 0.7204], ["Lu", 0.33, 0.9885, 0.6876], ["O", 0.548, 0.3014, 0.864], ["O", 0.2619, 0.7398, 0.9116], ["O", 0.3756, 0.4043, 0.8377], ["O", 0.678, 0.8366, 0.9601], ["Lu", 0.4925, 0.822, 0.6856], ["Lu", 0.9557, 0.3731, 0.8138], ["O", 0.1926, 0.3301, 0.6578], ["Y", 0.9178, 0.0591, 0.8036], ["O", 0.8415, 0.1654, 0.6588], ["Lu", 0.8581, 0.1571, 0.9178], ["O", 0.1248, 0.8388, 0.8448], ["O", 0.8665, 0.199, 0.7792], ["O", 0.0236, 0.5165, 0.9571], ["O", 0.9984, 0.5431, 0.8443], ["O", 0.287, 0.102, 0.9613], ["O", 0.0942, 0.0756, 0.7806], ["Lu", 0.3741, 0.1012, 0.861], ["O", 0.1827, 0.8534, 0.7756], ["Y", 0.0133, 0.9271, 0.8685], ["Y", 0.201, 0.1983, 0.9315], ["O", 0.8655, 0.9801, 0.8958], ["O", 0.8017, 0.8826, 0.7757], ["O", 0.5114, 0.006, 0.6617]]}, "structure_after_r2scan": {"lattice_angstrom": [[9.567, 5.524, 0.0], [-9.567, 5.524, 0.0], [0.0, 0.0, 45.339]], "sites_fractional": [["Ga", 0.999, 0.5018, 0.6182], ["Ga", 0.1699, 0.8367, 0.6185], ["Ga", 0.0035, 0.0016, 0.6199], ["Ga", 0.1733, 0.3319, 0.6169], ["Ga", 0.3301, 0.663, 0.6184], ["Ga", 0.3364, 0.1683, 0.6194], ["Ga", 0.5027, 0.5054, 0.6196], ["Ga", 0.6695, 0.8356, 0.6199], ["Ga", 0.5037, 0.0022, 0.6202], ["Ga", 0.6682, 0.3356, 0.6176], ["Ga", 0.8322, 0.6694, 0.6172], ["Ga", 0.8377, 0.169, 0.6185], ["N", 0.1666, 0.6683, 0.6044], ["N", 0.3382, 0.0026, 0.6053], ["N", 0.1698, 0.1643, 0.6041], ["N", 0.3368, 0.5019, 0.6039], ["N", 0.5003, 0.8334, 0.606], ["N", 0.5004, 0.3363, 0.6049], ["N", 0.6671, 0.6708, 0.6042], ["N", 0.8357, 0.0006, 0.6051], ["N", 0.6687, 0.1671, 0.6048], ["N", 0.8341, 0.5022, 0.6041], ["N", 0.0028, 0.8359, 0.6046], ["N", 0.005, 0.3368, 0.605], ["Ga", 0.1667, 0.667, 0.5616], ["Ga", 0.3344, 0.0007, 0.562], ["Ga", 0.1671, 0.1657, 0.5615], ["Ga", 0.3344, 0.5005, 0.5614], ["Ga", 0.5004, 0.8335, 0.5624], ["Ga", 0.4995, 0.3338, 0.5619], ["Ga", 0.6663, 0.6673, 0.5616], ["Ga", 0.8337, 0.9996, 0.5621], ["Ga", 0.6666, 0.1662, 0.5618], ["Ga", 0.8335, 0.5004, 0.5613], ["Ga", 0.0007, 0.8343, 0.5618], ["Ga", 0.0007, 0.3339, 0.5617], ["N", 0.0, 0.5, 0.5474], ["N", 0.1667, 0.8333, 0.5474], ["N", 0.0, 0.0, 0.5474], ["N", 0.1667, 0.3333, 0.5474], ["N", 0.3333, 0.6667, 0.5474], ["N", 0.3333, 0.1667, 0.5474], ["N", 0.5, 0.5, 0.5474], ["N", 0.6667, 0.8333, 0.5474], ["N", 0.5, 0.0, 0.5474], ["N", 0.6667, 0.3333, 0.5474], ["N", 0.8333, 0.6667, 0.5474], ["N", 0.8333, 0.1667, 0.5474], ["Ga", 0.0, 0.5, 0.5043], ["Ga", 0.1667, 0.8333, 0.5043], ["Ga", 0.0, 0.0, 0.5043], ["Ga", 0.1667, 0.3333, 0.5043], ["Ga", 0.3333, 0.6667, 0.5043], ["Ga", 0.3333, 0.1667, 0.5043], ["Ga", 0.5, 0.5, 0.5043], ["Ga", 0.6667, 0.8333, 0.5043], ["Ga", 0.5, 0.0, 0.5043], ["Ga", 0.6667, 0.3333, 0.5043], ["Ga", 0.8333, 0.6667, 0.5043], ["Ga", 0.8333, 0.1667, 0.5043], ["N", 0.1667, 0.6667, 0.4902], ["N", 0.3333, 1.0, 0.4902], ["N", 0.1667, 0.1667, 0.4902], ["N", 0.3333, 0.5, 0.4902], ["N", 0.5, 0.8333, 0.4902], ["N", 0.5, 0.3333, 0.4902], ["N", 0.6667, 0.6667, 0.4902], ["N", 0.8333, 1.0, 0.4902], ["N", 0.6667, 0.1667, 0.4902], ["N", 0.8333, 0.5, 0.4902], ["N", 0.0, 0.8333, 0.4902], ["N", 1.0, 0.3333, 0.4902], ["Ga", 0.1667, 0.6667, 0.447], ["Ga", 0.3333, 1.0, 0.447], ["Ga", 0.1667, 0.1667, 0.447], ["Ga", 0.3333, 0.5, 0.447], ["Ga", 0.5, 0.8333, 0.447], ["Ga", 0.5, 0.3333, 0.447], ["Ga", 0.6667, 0.6667, 0.447], ["Ga", 0.8333, 1.0, 0.447], ["Ga", 0.6667, 0.1667, 0.447], ["Ga", 0.8333, 0.5, 0.447], ["Ga", 0.0, 0.8333, 0.447], ["Ga", 1.0, 0.3333, 0.447], ["N", 0.0, 0.5, 0.4329], ["N", 0.1667, 0.8333, 0.4329], ["N", 0.0, 0.0, 0.4329], ["N", 0.1667, 0.3333, 0.4329], ["N", 0.3333, 0.6667, 0.4329], ["N", 0.3333, 0.1667, 0.4329], ["N", 0.5, 0.5, 0.4329], ["N", 0.6667, 0.8333, 0.4329], ["N", 0.5, 0.0, 0.4329], ["N", 0.6667, 0.3333, 0.4329], ["N", 0.8333, 0.6667, 0.4329], ["N", 0.8333, 0.1667, 0.4329], ["Ga", 0.0, 0.5, 0.3897], ["Ga", 0.1667, 0.8333, 0.3897], ["Ga", 0.0, 0.0, 0.3897], ["Ga", 0.1667, 0.3333, 0.3897], ["Ga", 0.3333, 0.6667, 0.3897], ["Ga", 0.3333, 0.1667, 0.3897], ["Ga", 0.5, 0.5, 0.3897], ["Ga", 0.6667, 0.8333, 0.3897], ["Ga", 0.5, 0.0, 0.3897], ["Ga", 0.6667, 0.3333, 0.3897], ["Ga", 0.8333, 0.6667, 0.3897], ["Ga", 0.8333, 0.1667, 0.3897], ["N", 0.1667, 0.6667, 0.3756], ["N", 0.3333, 1.0, 0.3756], ["N", 0.1667, 0.1667, 0.3756], ["N", 0.3333, 0.5, 0.3756], ["N", 0.5, 0.8333, 0.3756], ["N", 0.5, 0.3333, 0.3756], ["N", 0.6667, 0.6667, 0.3756], ["N", 0.8333, 1.0, 0.3756], ["N", 0.6667, 0.1667, 0.3756], ["N", 0.8333, 0.5, 0.3756], ["N", 0.0, 0.8333, 0.3756], ["N", 1.0, 0.3333, 0.3756], ["H", 0.3333, 1.0, 0.3531], ["H", 0.1667, 0.1667, 0.3531], ["H", 0.3333, 0.5, 0.3531], ["H", 0.5, 0.8333, 0.3531], ["H", 0.6667, 0.6667, 0.3531], ["H", 0.6667, 0.1667, 0.3531], ["H", 0.8333, 0.5, 0.3531], ["H", 0.0, 0.8333, 0.3531], ["H", 1.0, 0.3333, 0.3531], ["Ga", 0.0042, 0.4984, 0.9976], ["Ga", 0.1651, 0.8348, 0.008], ["Ga", 0.9995, 0.0081, 0.9952], ["Ga", 0.168, 0.3306, 0.0001], ["Ga", 0.3377, 0.6651, 0.0005], ["Ga", 0.3207, 0.1527, 0.9991], ["Ga", 0.4947, 0.4969, 0.0066], ["Ga", 0.669, 0.8351, 0.9987], ["Ga", 0.4967, 0.995, 0.9992], ["Ga", 0.6631, 0.331, 0.9992], ["Ga", 0.8331, 0.6655, 1.0], ["Ga", 0.825, 0.166, 0.9985], ["N", 0.1682, 0.6666, 0.0137], ["N", 0.3349, 0.9977, 0.016], ["N", 0.1626, 0.1631, 0.0146], ["N", 0.3305, 0.4982, 0.0163], ["N", 0.5023, 0.8327, 0.0142], ["N", 0.4918, 0.3265, 0.013], ["N", 0.6651, 0.6647, 0.014], ["N", 0.833, 0.0016, 0.0132], ["N", 0.6587, 0.1644, 0.0144], ["N", 0.8353, 0.4983, 0.0132], ["N", 0.9978, 0.8379, 0.0132], ["N", 0.9989, 0.3312, 0.013], ["Ga", 0.1665, 0.6645, 0.0576], ["Ga", 0.336, 0.0017, 0.0584], ["Ga", 0.1654, 0.1657, 0.0568], ["Ga", 0.3315, 0.4993, 0.0586], ["Ga", 0.5011, 0.8341, 0.0569], ["Ga", 0.4989, 0.3306, 0.0572], ["Ga", 0.6675, 0.6683, 0.0576], ["Ga", 0.834, 0.001, 0.0561], ["Ga", 0.6658, 0.166, 0.0569], ["Ga", 0.834, 0.4992, 0.0564], ["Ga", 0.998, 0.8353, 0.0573], ["Ga", 0.9993, 0.3324, 0.0562], ["N", 0.0, 0.5, 0.0714], ["N", 0.1667, 0.8333, 0.0714], ["N", 0.0, 0.0, 0.0714], ["N", 0.1667, 0.3333, 0.0714], ["N", 0.3333, 0.6667, 0.0714], ["N", 0.3333, 0.1667, 0.0714], ["N", 0.5, 0.5, 0.0714], ["N", 0.6667, 0.8333, 0.0714], ["N", 0.5, 0.0, 0.0714], ["N", 0.6667, 0.3333, 0.0714], ["N", 0.8333, 0.6667, 0.0714], ["N", 0.8333, 0.1667, 0.0714], ["Ga", 0.0, 0.5, 0.1146], ["Ga", 0.1667, 0.8333, 0.1146], ["Ga", 0.0, 0.0, 0.1146], ["Ga", 0.1667, 0.3333, 0.1146], ["Ga", 0.3333, 0.6667, 0.1146], ["Ga", 0.3333, 0.1667, 0.1146], ["Ga", 0.5, 0.5, 0.1146], ["Ga", 0.6667, 0.8333, 0.1146], ["Ga", 0.5, 0.0, 0.1146], ["Ga", 0.6667, 0.3333, 0.1146], ["Ga", 0.8333, 0.6667, 0.1146], ["Ga", 0.8333, 0.1667, 0.1146], ["N", 0.1667, 0.6667, 0.1287], ["N", 0.3333, 1.0, 0.1287], ["N", 0.1667, 0.1667, 0.1287], ["N", 0.3333, 0.5, 0.1287], ["N", 0.5, 0.8333, 0.1287], ["N", 0.5, 0.3333, 0.1287], ["N", 0.6667, 0.6667, 0.1287], ["N", 0.8333, 1.0, 0.1287], ["N", 0.6667, 0.1667, 0.1287], ["N", 0.8333, 0.5, 0.1287], ["N", 0.0, 0.8333, 0.1287], ["N", 1.0, 0.3333, 0.1287], ["Ga", 0.1667, 0.6667, 0.1719], ["Ga", 0.3333, 1.0, 0.1719], ["Ga", 0.1667, 0.1667, 0.1719], ["Ga", 0.3333, 0.5, 0.1719], ["Ga", 0.5, 0.8333, 0.1719], ["Ga", 0.5, 0.3333, 0.1719], ["Ga", 0.6667, 0.6667, 0.1719], ["Ga", 0.8333, 1.0, 0.1719], ["Ga", 0.6667, 0.1667, 0.1719], ["Ga", 0.8333, 0.5, 0.1719], ["Ga", 0.0, 0.8333, 0.1719], ["Ga", 1.0, 0.3333, 0.1719], ["N", 0.0, 0.5, 0.186], ["N", 0.1667, 0.8333, 0.186], ["N", 0.0, 0.0, 0.186], ["N", 0.1667, 0.3333, 0.186], ["N", 0.3333, 0.6667, 0.186], ["N", 0.3333, 0.1667, 0.186], ["N", 0.5, 0.5, 0.186], ["N", 0.6667, 0.8333, 0.186], ["N", 0.5, 0.0, 0.186], ["N", 0.6667, 0.3333, 0.186], ["N", 0.8333, 0.6667, 0.186], ["N", 0.8333, 0.1667, 0.186], ["Ga", 0.0, 0.5, 0.2291], ["Ga", 0.1667, 0.8333, 0.2291], ["Ga", 0.0, 0.0, 0.2291], ["Ga", 0.1667, 0.3333, 0.2291], ["Ga", 0.3333, 0.6667, 0.2291], ["Ga", 0.3333, 0.1667, 0.2291], ["Ga", 0.5, 0.5, 0.2291], ["Ga", 0.6667, 0.8333, 0.2291], ["Ga", 0.5, 0.0, 0.2291], ["Ga", 0.6667, 0.3333, 0.2291], ["Ga", 0.8333, 0.6667, 0.2291], ["Ga", 0.8333, 0.1667, 0.2291], ["N", 0.1667, 0.6667, 0.2433], ["N", 0.3333, 1.0, 0.2433], ["N", 0.1667, 0.1667, 0.2433], ["N", 0.3333, 0.5, 0.2433], ["N", 0.5, 0.8333, 0.2433], ["N", 0.5, 0.3333, 0.2433], ["N", 0.6667, 0.6667, 0.2433], ["N", 0.8333, 1.0, 0.2433], ["N", 0.6667, 0.1667, 0.2433], ["N", 0.8333, 0.5, 0.2433], ["N", 0.0, 0.8333, 0.2433], ["N", 1.0, 0.3333, 0.2433], ["H", 0.3333, 1.0, 0.2658], ["H", 0.1667, 0.1667, 0.2658], ["H", 0.3333, 0.5, 0.2658], ["H", 0.5, 0.8333, 0.2658], ["H", 0.6667, 0.6667, 0.2658], ["H", 0.6667, 0.1667, 0.2658], ["H", 0.8333, 0.5, 0.2658], ["H", 0.0, 0.8333, 0.2658], ["H", 1.0, 0.3333, 0.2658], ["Lu", 0.5925, 0.8426, 0.7518], ["Y", 0.7027, 0.2032, 0.6864], ["O", 0.3926, 0.9256, 0.8529], ["Y", 0.8404, 0.4982, 0.9361], ["O", 0.3599, 0.1346, 0.8134], ["Lu", 0.5189, 0.3569, 0.6837], ["O", 0.173, 0.121, 0.8773], ["O", 0.9909, 0.038, 0.9554], ["O", 0.5712, 0.7101, 0.9027], ["Lu", 0.1774, 0.1724, 0.6876], ["O", 0.6229, 0.3106, 0.7675], ["O", 0.2357, 0.704, 0.8113], ["Y", 0.2011, 0.4949, 0.9303], ["O", 0.6543, 0.3412, 0.9593], ["O", 0.822, 0.8867, 0.8368], ["O", 0.5122, 0.1714, 0.7135], ["O", 0.2034, 0.4123, 0.7817], ["O", 0.9991, 0.5117, 0.6596], ["O", 0.0727, 0.82, 0.9043], ["O", 0.8564, 0.8489, 0.7131], ["O", 0.99, 0.5097, 0.7767], ["Y", 0.0205, 0.3316, 0.7482], ["O", 0.6635, 0.3307, 0.6578], ["O", 0.4129, 0.3554, 0.7768], ["Lu", 0.3791, 0.4959, 0.7469], ["O", 0.7345, 0.3019, 0.8261], ["Y", 0.9963, 0.8827, 0.7501], ["O", 0.3856, 0.0847, 0.91], ["O", 0.4588, 0.9645, 0.9591], ["O", 0.0049, 0.6784, 0.7259], ["Lu", 0.8086, 0.5017, 0.7475], ["Y", 0.6028, 0.161, 0.9284], ["Lu", 0.3864, 0.1944, 0.7462], ["O", 0.4951, 0.6563, 0.7801], ["Lu", 0.2007, 0.7246, 0.8657], ["O", 0.215, 0.3451, 0.9616], ["Y", 0.7631, 0.4357, 0.8655], ["O", 0.5241, 0.5207, 0.6598], ["O", 0.5115, 0.963, 0.7757], ["Lu", 0.2328, 0.2498, 0.8036], ["O", 0.0307, 0.2189, 0.7095], ["Lu", 0.5612, 0.3326, 0.8119], ["O", 0.519, 0.6853, 0.7174], ["Lu", 0.6903, 0.7063, 0.8067], ["O", 0.7356, 0.573, 0.9002], ["O", 0.0297, 0.2387, 0.8305], ["Lu", 0.0212, 0.692, 0.8069], ["O", 0.8387, 0.671, 0.9603], ["Lu", 0.6874, 0.6785, 0.6897], ["O", 0.3555, 0.6434, 0.9616], ["Lu", 0.3458, 0.9297, 0.8065], ["O", 0.3125, 0.6433, 0.6591], ["Lu", 0.762, 0.7497, 0.9264], ["O", 0.6443, 0.002, 0.9074], ["O", 0.6772, 0.0163, 0.7182], ["O", 0.8328, 0.3296, 0.7262], ["O", 0.8524, 0.6795, 0.7796], ["Lu", 0.2511, 0.904, 0.9322], ["Lu", 0.1609, 0.3208, 0.8695], ["Y", 0.8514, 0.0173, 0.6886], ["Lu", 0.6694, 0.1561, 0.7552], ["O", 0.2015, 0.5188, 0.7268], ["O", 0.1717, 0.8408, 0.6595], ["Lu", 0.4942, 0.8115, 0.9333], ["Y", 0.6546, 0.8764, 0.8694], ["O", 0.6694, 0.8406, 0.6617], ["Y", 0.1395, 0.4546, 0.6806], ["O", 0.2141, 0.5357, 0.8637], ["O", 0.3296, 0.4022, 0.9049], ["O", 0.3568, 0.3279, 0.7169], ["Y", 0.1899, 0.7011, 0.7475], ["O", 0.0142, 0.0205, 0.6601], ["O", 0.7816, 0.165, 0.9599], ["O", 0.7797, 0.3315, 0.9046], ["O", 0.8319, 0.6799, 0.6574], ["O", 0.3421, 0.831, 0.7147], ["O", 0.6803, 0.5079, 0.7131], ["O", 0.0483, 0.2656, 0.9111], ["Y", 0.5128, 0.5099, 0.8742], ["O", 0.6739, 0.5367, 0.8323], ["Y", 0.3357, 0.58, 0.8187], ["O", 0.3439, 0.1674, 0.661], ["Lu", 0.9933, 0.6818, 0.6794], ["O", 0.5366, 0.6909, 0.842], ["O", 0.2043, 0.0326, 0.7204], ["Lu", 0.3312, 0.9887, 0.6888], ["O", 0.5271, 0.3059, 0.8639], ["O", 0.2868, 0.7427, 0.9118], ["O", 0.3392, 0.3912, 0.839], ["O", 0.6739, 0.8332, 0.9584], ["Lu", 0.4725, 0.8005, 0.6838], ["Lu", 0.9416, 0.3729, 0.8157], ["O", 0.1978, 0.331, 0.6568], ["Y", 0.8956, 0.0512, 0.8026], ["O", 0.8413, 0.1724, 0.6588], ["Lu", 0.8651, 0.0918, 0.9277], ["O", 0.1219, 0.8545, 0.8398], ["O", 0.8524, 0.202, 0.7805], ["O", 0.0302, 0.5137, 0.9572], ["O", 0.9765, 0.5521, 0.8446], ["O", 0.2592, 0.0718, 0.9628], ["O", 0.073, 0.0797, 0.7783], ["Lu", 0.3575, 0.103, 0.8641], ["O", 0.1653, 0.8525, 0.775], ["Y", 0.0033, 0.9094, 0.8699], ["Y", 0.2088, 0.1942, 0.9293], ["O", 0.8453, 0.9247, 0.8975], ["O", 0.7724, 0.8801, 0.7735], ["O", 0.5053, 0.9977, 0.6619]]}, "definitions": "The barrier for holes is the channel's valence edge less the insulator's, and that for electrons is the insulator's conduction edge less the channel's. By our own rule, the glass's valence edge passes over one filled level for every 20 anions, which in oxides usually puts it 0.2 to 0.7 eV under the highest, and with nitrogen can put it further. Its conduction edge passes over up to as many empty levels that are spread over fewer than ten atoms.", "notes_on_the_results": {"caveats": ["Half or more of this design's stacks partly crystallised, so its mean barriers aren't those of a wholly amorphous insulator."]}, "run_times": ["r²SCAN and HSE06 on the channel's crystal (4 atoms): 11 s on 16 vCPUs (Intel Xeon).", "melt, quench and vibrations of the glass with PET-MAD, 6 runs (100 atoms): 1,246 to 2,812 s each on 4 vCPUs (AMD EPYC).", "r²SCAN relaxation of the glass in the DFT code, 6 runs (100 atoms): 221 to 1,727 s each on 16 vCPUs (AMD EPYC, Intel Xeon).", "levels of the glass in the DFT code, once with HSE06 and twice with dielectric-dependent PBE0, 6 runs (100 atoms): 574 to 1,264 s each on 16 vCPUs (Intel Xeon).", "melt and quench of the insulator on the channel with PET-MAD, 10 runs (277 atoms): 1,015 to 1,578 s each on 16 vCPUs (AMD EPYC).", "r²SCAN relaxation of the stack in the DFT code, 10 runs (367 atoms): 372 to 1,141 s each on 16 vCPUs (Intel Xeon)."]}